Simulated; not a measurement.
{"formula": "Ti3PdIn2", "space_group": "P4/mmm", "property": "magnetic ordering temperature, exchange couplings and magnons", "method": {"name": "r²SCAN linear response, with a classical Monte Carlo", "program": "The DFT code and UppASD 6.0.2"}, "notes": ["The spins are turned slightly, with all the electrons free to relax, and the energy is mapped on E = −Σ J e·e over pairs of unit vectors, so a positive J favours parallel spins.", "The Curie–Weiss temperature is much rougher than an ordering temperature, and can have the wrong sign where couplings compete.", "A coupling's neighbours are the number of such pairs that an atom of its first site has, on average.", "An element's sites are numbered as they come in the structure.", "The remaining notes are on the crystal's structure and ground state.", "r²SCAN can give a metal moments that are too large, or that the real one lacks, and can choose the wrong order."], "caution": "Some of these results are doubtful; see the notes after them.", "structure": {"cell": {"a": 2.945, "c": 12.474}, "sites": [["Ti", "1a", 0, 0, 0], ["Ti", "2g", 0, 0, 0.3539], ["Pd", "1d", 0.5, 0.5, 0.5], ["In", "2h", 0.5, 0.5, 0.1764]], "relaxed_in": "r²SCAN", "starting_structure": "a calculated one from the Alexandria database"}, "values": {"neel_temperature_K": 298, "mean_field_temperature_K": 413, "curie_weiss_temperature_K": 199, "model_keeps_the_order": true, "magnon_bandwidth_meV": 398, "fastest_magnon_speed_km_per_s": 33, "mean_spins_with_what_they_induce_μB": {"Ti1": 1.26, "Ti2": 1.08}, "chief_couplings": [{"pair": "Ti1–Ti1", "distance_Å": 2.95, "neighbours": 4, "spins": "parallel", "J_meV": 26.8}, {"pair": "Ti1–Ti1", "distance_Å": 4.17, "neighbours": 4, "spins": "parallel", "J_meV": -3.4}, {"pair": "Ti1–Ti1", "distance_Å": 5.89, "neighbours": 4, "spins": "parallel", "J_meV": -4.9}, {"pair": "Ti2–Ti2", "distance_Å": 2.95, "neighbours": 4, "spins": "parallel", "J_meV": 21.8}, {"pair": "Ti2–Ti2", "distance_Å": 3.65, "neighbours": 1, "spins": "opposed", "J_meV": -3.7}, {"pair": "Ti2–Ti2", "distance_Å": 4.17, "neighbours": 4, "spins": "parallel", "J_meV": -4.9}, {"pair": "Ti1–Ti2", "distance_Å": 4.41, "neighbours": 2, "spins": "opposed", "J_meV": -7.8}, {"pair": "Ti1–Ti2", "distance_Å": 5.31, "neighbours": 8, "spins": "opposed", "J_meV": 3.9}, {"pair": "Ti1–Ti2", "distance_Å": 6.07, "neighbours": 8, "spins": "opposed", "J_meV": -3.5}]}, "ground_state": {"method": "r²SCAN", "program": "dft", "energy_above_hull_meV_per_atom": 19, "magnetic_order": "antiferromagnetic"}, "notes_on_the_results": {"notes": ["In this calculation it is a metal.", "All of one atom's couplings add up to: Ti1 +93.1, Ti2 +111 meV. In such a sum each counts as positive where it favours this order. The model fades them out between 12 and 24 Å, and each sum is of the faded ones, though the chief couplings are given whole. Couplings that aren't listed change these sums markedly. In the model, parallel spins lie 27 meV per spin above this order, with the structure held.", "In the model this order is stable against every small turn, so no spiral, canting or other order lies lower.", "Pairs with the small moments of Ti2 carry 74% of the couplings. Such moments change their size as they turn, which the model leaves out, so the temperatures are rough. Couplings that oppose this order cancel 42% of those that favour it. The Monte Carlo's figure is sensitive to errors in that share.", "The magnons are from linear spin-wave theory without anisotropy. The higher magnons would be broadened by the electrons' spin flips.", "The response is on a k-mesh of 450 points, with a smearing of 0.1 eV.", "A metal's distant couplings converge slowly. In our test on 142 metals of up to 16 atoms, by the force theorem, a k-mesh 1.5 times as fine, with the couplings faded out by 36 Å, changed the mean-field temperature by a median 1%. It changed those stiffnesses and magnon speeds that we would give as values by a median 3%, and one in ten by over 14%, and it reversed the order's stability against small turns in 9 of the metals."]}, "run_times": {"this_property": ["r²SCAN single point (12 atoms, 98 k-points, spin-polarised, light settings): 19 s on 4 vCPUs (AMD EPYC).", "r²SCAN single point with exchange couplings (12 atoms, 450 k-points, spin-polarised): 34 min on 16 vCPUs (Intel Xeon).", "UppASD, classical Heisenberg Monte Carlo temperature scan with the model's ground state and spin waves (6 spins and 4,730 couplings per cell, supercells of some thousands of spins): 14 min on 4 vCPUs (AMD EPYC).", "Together these used 10 vCPU-hours."]}}